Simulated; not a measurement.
{"formula": "La3InSb", "space_group": "Fmmm", "property": "electric field gradients and quadrupole couplings", "method": {"name": "r²SCAN+rVV10", "program": "dft", "known_error": "In our tests on 74 crystals, none a known magnet or with a U, 83 quadrupole couplings lay typically 10% from the measured ones, but small ones can be far off, and in four salts with nearly degenerate d orbitals Fe's Mössbauer splittings were mostly 1.6 to 3 times too large."}, "notes": ["The gradients are for atoms at rest. Vzz is the tensor's principal value of largest size. A coupling is the size of eQVzz/h, for the isotope's tabulated quadrupole moment Q (Stone, IAEA, INDC(NDS)-0833, 2021). A site's number counts its element's sites in the structure's order.", "Spin–orbit coupling is left out, which can move the gradients at and beside In and Sb. In our tests it moved some heavy elements' by next to nothing, and Bi's in Bi₂Se₃ by over half.", "The gradients are those of the magnetic state, whose order, uneven filling of the orbitals or slight distortion can give a site a gradient or an asymmetry that the structure's symmetry forbids. Where it makes a site's atoms differ, the largest is given. An NQR line leaves out the hyperfine field of that order, which would split it.", "The remaining notes are on the crystal's structure and ground state.", "r²SCAN+rVV10 can give a metal moments that are too large, or that the real one lacks, and can choose the wrong order."], "caution": "Some of these results are doubtful; see the notes after them.", "values": {"sites": {"La1": {"Vzz_1e21_V_per_m2": 7.9, "asymmetry": 0.53, "isotope": "139La", "quadrupole_coupling_size_MHz": 39.3, "highest_NQR_line_MHz": 8.18}, "La2": {"Vzz_1e21_V_per_m2": -15.6, "asymmetry": 0.42, "isotope": "139La", "quadrupole_coupling_size_MHz": 77.7, "highest_NQR_line_MHz": 16.3}, "In": {"Vzz_1e21_V_per_m2": -4.63, "asymmetry": 0.04, "isotope": "115In", "quadrupole_coupling_size_MHz": 86.5, "highest_NQR_line_MHz": 14.4}, "Sb": {"Vzz_1e21_V_per_m2": 5.16, "asymmetry": 0.3, "Vzz_axis": "along a", "isotope": "121Sb", "quadrupole_coupling_size_MHz": 67.7, "highest_NQR_line_MHz": 20.0}}}, "structure": {"cell": {"a": 7.654, "b": 9.831, "c": 16.99}, "sites": [["La", "8i", 0, 0, 0.1877], ["La", "16m", 0, 0.1855, 0.4044], ["In", "8g", 0.1878, 0, 0], ["Sb", "8f", 0.25, 0.25, 0.25]], "relaxed_in": "r²SCAN+rVV10", "starting_structure": "a calculated one from the Alexandria database"}, "ground_state": {"method": "r²SCAN+rVV10", "program": "dft", "energy_above_hull_meV_per_atom": 91, "magnetic_order": "ferromagnetic", "kind_of_order_is_decided_in_this_method": false}, "notes_on_the_results": {"notes": ["By Löwdin's projections, Sb's p orbital along the axis of Vzz holds 1.17 electrons, and the two across it 1.26 each on average. These counts move charge from anions to cations, so they compare only between sites with like neighbours, and to about 0.03 electron. In our tests an imbalance of under 0.2 electron followed the gradient poorly.", "At La1, La2 and In, a coarser mesh of k-points may change the gradient by up to a quarter, or by 0.04 × 10²¹ V/m² where it is small.", "The remaining notes are on the crystal's structure and ground state.", "The crystal's relaxation began in space group C2/m with 10 atoms in the primitive cell, and ended within 0.03 Å of the higher symmetry of space group Fmmm.", "The magnetic order is undecided, since the lowest states are too close to rank with confidence."]}, "run_times": {"this_property": ["r²SCAN+rVV10 single point with electric field gradients, 2 runs (10 atoms, spin-polarised): 82 s (600 k-points) and 3.5 min (1,521 k-points) on 16 vCPUs (AMD EPYC).", "r²SCAN+rVV10 single point (10 atoms, 360 k-points, spin-polarised): 87 s on 16 vCPUs (Intel Xeon).", "Together these used 1.7 vCPU-hours."]}}